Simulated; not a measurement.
{"formula": "PdSbSe", "space_group": "P2_13", "property": "electric field gradients and quadrupole couplings", "method": {"name": "r²SCAN", "program": "dft", "known_error": "In our tests on 74 crystals, 83 quadrupole couplings of various elements lay typically 10% from the measured ones, and within 25% four times in five, though small ones can be far off."}, "notes": ["The gradients are for atoms at rest. Vzz is the tensor's principal value of largest size. A coupling is the size of eQVzz/h, for the isotope's tabulated quadrupole moment Q (Stone, IAEA, INDC(NDS)-0833, 2021).", "Spin–orbit coupling is left out, which can move the gradients at and beside Sb. In our tests it moved some heavy elements' by next to nothing, and Bi's in Bi₂Se₃ by over half."], "caution": "Some of these results are doubtful; see the notes after them.", "structure": {"cell": {"a": 6.389}, "sites": [["Pd", "4a", 0.2515, 0.2515, 0.2515], ["Sb", "4a", 0.6283, 0.6283, 0.6283], ["Se", "4a", 0.8675, 0.8675, 0.8675]], "relaxed_in": "r²SCAN", "starting_structure": "a measured one from the Crystallography Open Database"}, "values": {"sites": {"Pd": {"Vzz_1e21_V_per_m2": null}, "Sb": {"Vzz_1e21_V_per_m2": 24.2, "asymmetry": 0.0, "Vzz_axis": "along ⟨111⟩ (towards a neighbouring Se)", "isotope": "121Sb", "quadrupole_coupling_size_MHz": 318, "highest_NQR_line_MHz": 95.3}, "Se": {"Vzz_1e21_V_per_m2": 9.14, "asymmetry": 0.0}}}, "ground_state": {"method": "r²SCAN", "program": "dft", "energy_above_hull_meV_per_atom": 0, "magnetic_order": "none"}, "notes_on_the_results": {"notes": ["In 10²¹ V/m², Vzz comes out as −1.34 (asymmetry 0.00) at Pd. That isn't given as a value, since it's what is left of large parts that cancel, on which our codes have disagreed.", "Among the atoms of Sb, Vzz lies along 4 different directions.", "By Löwdin's projections, Sb's p orbital along the axis of Vzz holds 0.80 electrons, and the two across it 1.07 each on average. These counts move charge from anions to cations, so they compare only between sites with like neighbours, and to about 0.03 electron. In our tests such counts followed large changes of a gradient, but not always those of about 10%.", "At Se, a coarser mesh of k-points may change the gradient by up to a quarter, or by 0.04 × 10²¹ V/m² where it is small."]}, "run_times": {"this_property": ["r²SCAN single point with electric field gradients, 2 runs (12 atoms): 32 s (432 k-points) and 38 s (686 k-points) on 4 vCPUs (AMD EPYC).", "r²SCAN single point (12 atoms, 432 k-points): 44 s on 4 vCPUs (AMD EPYC).", "Together these used 7.6 vCPU-minutes."]}}